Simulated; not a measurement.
{"title": "On ScF₃(100) at its fivefold site, one Sc atom takes 1 Me₂amd in exchange for the surface's halide", "sort": "ligand exchange", "process": "A model of a step in thermal atomic layer etching. Materials and reagents are varied systematically, so this pair needn't be a known or workable etch.", "surface": "ScF₃(100) at its fivefold site. The reacting atom is one of the top Sc atoms, chosen for its low coordination. It starts with 5 F as neighbours, of which no F is terminal.", "notation": "Each energy is that of its equation's right side less the left, so it's negative where energy is released. What isn't in square brackets is a gas. Me₂amd is N,N'-dimethylacetamidinate.", "series": [{"series": "On fluorides and fluorinated surfaces, a metal atom takes 1 Me₂amd in exchange for the surface's halide", "what_changes": "the surface", "here": "ScF₃(100) at its fivefold site"}, {"series": "On ScF₃(100) at its fivefold site, one Sc atom takes 1 of an anionic ligand in exchange for the surface's halide", "what_changes": "the ligand", "here": "Me₂amd"}, {"series": "On ScF₃(100) at its fivefold site, one Sc atom takes one Me₂amd after another", "what_changes": "their number", "here": 1}], "method": {"slab": "The slab was cut from the crystal, at r²SCAN+rVV10's lattice, as a stoichiometric and nonpolar one whose ending the learned potential PET-MAD chose. Both its sides were relaxed in r²SCAN+rVV10 before its lowest atoms were held. For this record DFT relaxed all but the 35 held atoms of the slab's 120 (Sc₃₀F₉₀), in a periodic cell of 12.72 by 12.72 Å at 90° (1.62 nm²) that is 32.5 Å high.", "dft": "Plane-wave PAW DFT in our DFT code, with a cutoff of 570 eV (around which the plane waves fade out), the Γ point alone, Gaussian smearing of 0.02 eV and a dipole correction. Each gas is one molecule in a box, at the same cutoff. Structures were converged on r²SCAN+rVV10's own forces, to 0.03 eV/Å unless a doubt says otherwise, by our optimiser, in which a learned potential only chooses the next point. Each energy is then a single point with a search for lower electronic states, magnetic ones included. The values in HSE06-D3(BJ), rev-vdW-DF2, RPBE and ωB97M-V are such single points on r²SCAN+rVV10's structures, and not those methods' own minima or saddles. RPBE has no dispersion term, so can put a state that dispersion binds, as it does a large adsorbed molecule, far too high.", "search": "Each changed surface was searched with the potential PET-MAD-S 1.6, learned from r²SCAN without spin, with D3(BJ) added, in 144 to 528 relaxations from random starts, short hot dynamics, ligands placed anew and hops of anions. Only forms in which every ligand is whole and bonded to the reacting atom, and no other metal atom has moved by over 1.6 Å, were counted. Those counts include a deeper search, from new starts and with more moves of anions, for the surface without its Sc atom and 3 F. The vacancy was also searched without the limit on moves. More starts were then made from these states' forms and their relatives' (with other ligands, or more or fewer, on this slab or a like one), and most were first relaxed and ranked with a second learned potential. Such a start led DFT to the given form of [the surface without its Sc atom and 3 F] and [the surface without its Sc atom and 3 F, with its other metal atoms free to change sites]. This record's counts and times leave out that ranking, and the starts that weren't kept. Molecules' shapes and spins were searched with the learned potential OrbMol-v2. DFT relaxed the lowest one or few of each, and its own lowest is given. A lower form may exist.", "crystal": "The bulk crystal is ScF₃ in the space group Pm-3m, relaxed in r²SCAN+rVV10, with a 5×5×5 mesh of k-points."}, "known_errors": ["This sort missed our check against the temperatures at which chlorosilanes and TiCl₄ begin to etch fluoride powders, which tests only an order. Over 17 cases, the energy of an atom's whole removal from one flat face in r²SCAN+rVV10 put 28 of 38 like pairs (74%) in the measured order, where the mark was 75% and chance gives 50%. Those cases rest on seven slabs, and no other ligand or sort of surface was tested.", "A search with twice the effort and another seed led DFT to a form of one of the changed surfaces over 0.1 eV lower in 11 of 46 repeated cases (by up to 1.33 eV). Those repeats were made without any deeper search. On halides, slabs with 1.5 to 2.1 times the atoms changed 12 cases' energies by 0.076 eV on average (2.1% of their mean size), and by at most 0.22. VASP, on the same structures and where it found the same total moments, changed 26 cases' energies by 0.035 eV on average (1.3% of their mean size), and by at most 0.18. A finer k-mesh changed 24 cases' energies by 0.007 eV on average (0.2% of their mean size), and by at most 0.08.", "With two or more ligands on the atom, one search alone can miss a far lower form. ", "Molecules and crystals passed our check of the changes between like cases, against measured or tabulated enthalpies, which include the vibrations that these energies lack. r²SCAN+rVV10's mean errors, with their shares of the enthalpies' mean size, were 0.17 eV (5%) for 19 sublimations of halides, 0.10 eV (9%) for 13 gaseous dimers and adducts, 0.31 eV (33%) for 9 gas reactions that each exchange two to four F for Cl (half of it from InF₃ alone) and 0.33 eV (35%) for 4 reactions that form gaseous acetylacetonates. In the first two groups its values mostly lie above the enthalpies. On r²SCAN+rVV10's structures the four shares were 4, 8, 50 and 52% in HSE06-D3(BJ); 11, 10, 39 and 46% in rev-vdW-DF2; 43, 42, 41 and 53% in RPBE; 4, 5, 35 and 24% in ωB97M-V.", "Energies are electronic ones, extrapolated to no smearing, with no zero-point, thermal or entropy terms and no spin–orbit coupling. They hold for this slab and coverage, and the slab's size wasn't varied for this case.", "These are differences between minima. No barrier was calculated, nor any decomposition of the ligands, and each gas is the one written molecule, though some would condense or form larger ones."], "doubts": ["Some of these results are doubtful; see the notes after them."], "values": [{"quantity": "energy to take up the last ligand from its acid", "definition": "[the starting surface] + H(Me₂amd) → [the surface with 1 Me₂amd on its Sc atom and 1 F fewer] + HF", "eV": {"r²SCAN+rVV10": -0.22, "HSE06-D3(BJ)": -0.24, "rev-vdW-DF2": -0.08, "RPBE": 0.69, "ωB97M-V": -0.25}, "agreement": "The 4 methods with dispersion agree on the sign, and span 0.17 eV, or 77% of r²SCAN+rVV10's value. RPBE, without dispersion, has the opposite sign to r²SCAN+rVV10."}, {"quantity": "energy for the atom to leave with its ligands", "definition": "[the surface with 1 Me₂amd on its Sc atom and 1 F fewer] → [the surface without its Sc atom and 3 F] + ScF₂(Me₂amd)", "eV": {"r²SCAN+rVV10": 5.16, "HSE06-D3(BJ)": 5.6, "rev-vdW-DF2": 4.79, "RPBE": 3.97, "ωB97M-V": 5.23}, "agreement": "The 4 methods with dispersion agree on the sign, and span 0.81 eV, or 16% of r²SCAN+rVV10's value. RPBE, without dispersion, has the same sign as r²SCAN+rVV10."}, {"quantity": "energy for the atom to leave as its plain halide", "definition": "[the starting surface] → [the surface without its Sc atom and 3 F] + ScF₃", "eV": {"r²SCAN+rVV10": 5.04, "HSE06-D3(BJ)": 5.53, "rev-vdW-DF2": 4.78, "RPBE": 4.57, "ωB97M-V": 5.09}, "agreement": "The 4 methods with dispersion agree on the sign, and span 0.75 eV, or 15% of r²SCAN+rVV10's value. RPBE, without dispersion, has the same sign as r²SCAN+rVV10."}, {"quantity": "energy of the whole removal from this site", "definition": "[the starting surface] + H(Me₂amd) → [the surface without its Sc atom and 3 F] + ScF₂(Me₂amd) + HF", "eV": {"r²SCAN+rVV10": 4.94, "HSE06-D3(BJ)": 5.36, "rev-vdW-DF2": 4.71, "RPBE": 4.66, "ωB97M-V": 4.98}, "agreement": "The 4 methods with dispersion agree on the sign, and span 0.65 eV, or 13% of r²SCAN+rVV10's value. RPBE, without dispersion, has the same sign as r²SCAN+rVV10."}, {"quantity": "energy of the vacancy's healing", "definition": "[the surface without its Sc atom and 3 F] → [the surface without its Sc atom and 3 F, with its other metal atoms free to change sites]", "eV": {"r²SCAN+rVV10": -0.47, "HSE06-D3(BJ)": -0.46, "rev-vdW-DF2": -0.44, "ωB97M-V": -0.5}}, {"quantity": "energy of the whole removal from the bulk crystal", "definition": "[one Sc atom's share of the bulk crystal] + H(Me₂amd) → ScF₂(Me₂amd) + HF", "eV": {"r²SCAN+rVV10": 3.66, "HSE06-D3(BJ)": 3.53, "rev-vdW-DF2": 3.2, "RPBE": 2.57, "ωB97M-V": 3.68}, "agreement": "The 4 methods with dispersion agree on the sign, and span 0.48 eV, or 13% of r²SCAN+rVV10's value. RPBE, without dispersion, has the same sign as r²SCAN+rVV10."}], "notes": ["The energies of leaving and removal are to the vacancy at the atom's own site. Adding the energy of healing gives them once its neighbours have moved. The healed form includes a wider rearrangement of the slab."], "states": {"about": "All of these are r²SCAN+rVV10's, unless a key names another method. An atom's number is its place in the cell, and a bonded neighbour is any atom within about 1.3 times the sum of the covalent radii. A slab's gap and edges are those of the whole thin slab at its k-points, surface states and underside included, so they aren't the material's own. Where a molecule has no bound empty level, its LUMO is a state of its box. The dipole is the whole cell's, and is positive where its positive end is on top. Numbers differ from state to state. Positions are those of the reacting atom, its ligands and their bonded neighbours, or of the atoms around a vacancy, with the vacuum along +z.", "each": [{"state": "the starting surface", "formula": "Sc₃₀F₉₀", "bonded_neighbours_Å": {"Sc23": "F70 1.92, F97 1.98, F98 1.99, F99 1.99, F92 1.99"}, "bonds_that_tie_it_to_the_surface_Å": {"Sc23": [1.92, 1.98, 1.99, 1.99, 1.99]}, "bader_charges_e": {"Sc23": 2.27}, "gap_eV": {"r²SCAN+rVV10": 5.96, "HSE06-D3(BJ)": 7.66}, "band_edges_from_the_vacuum_eV": {"r²SCAN+rVV10": {"highest_filled": -10.08, "lowest_empty": -4.12}, "HSE06-D3(BJ)": {"highest_filled": -11.18, "lowest_empty": -3.52}}, "dipole_e_Å": 0.01, "positions_Å": "Sc23 8.91 1.27 15.91; F70 8.82 1.41 13.99; F92 10.78 0.63 16.08; F97 9.55 3.12 16.28; F98 7.06 1.87 16.30; F99 8.31 -0.61 16.11"}, {"state": "the surface with 1 Me₂amd on its Sc atom and 1 F fewer", "formula": "Sc₃₀C₄H₉N₂F₈₉", "other_starts_relaxed_by_dft_lie_higher_by_eV": [0.05, 0.19], "bonded_neighbours_Å": {"Sc23": "F99 2.03, F97 2.03, F70 2.03, F92 2.04, F98 2.05, N124 2.16"}, "bonds_that_tie_it_to_the_surface_Å": {"Sc23": [2.03, 2.03, 2.03, 2.04, 2.05]}, "ligands'_bonds_to_metal_atoms_Å": ["Me₂amd: N120–Sc30 2.11, N124–Sc23 2.16"], "rise_from_its_starting_place_Å": 0.09, "bader_charges_e": {"Sc23": 2.25, "N120": -1.29, "N124": -1.31, "sum over the ligands": -0.54}, "gap_eV": {"r²SCAN+rVV10": 3.03, "HSE06-D3(BJ)": 4.21}, "band_edges_from_the_vacuum_eV": {"r²SCAN+rVV10": {"highest_filled": -6.0, "lowest_empty": -2.97}, "HSE06-D3(BJ)": {"highest_filled": -6.56, "lowest_empty": -2.35}}, "dipole_e_Å": 1.04, "positions_Å": "Sc23 8.99 1.19 16.00; Sc30 12.62 0.03 16.21; F70 8.78 1.43 13.99; F92 10.85 0.55 15.47; F97 9.62 3.12 16.13; F98 7.07 1.89 16.19; F99 8.21 -0.67 15.84; N120 11.92 0.67 18.10; C121 13.13 0.90 18.89; C122 10.73 0.85 18.71; C123 10.73 1.11 20.19; N124 9.60 0.79 18.03; C125 8.34 0.76 18.79; H126 13.19 0.27 19.78; H127 14.01 0.67 18.29; H128 13.23 1.94 19.20; H129 11.04 0.22 20.74; H130 9.76 1.42 20.55; H131 11.45 1.90 20.43; H132 7.53 0.48 18.12; H133 8.35 0.00 19.57; H134 8.08 1.74 19.21"}, {"state": "H(Me₂amd)", "formula": "C₄H₁₀N₂", "other_starts_relaxed_by_dft_lie_higher_by_eV": [0.05], "bonded_neighbours_Å": {"H1": "N2 1.00"}, "bader_charges_e": {"H1": 0.39, "N6": -1.24}}, {"state": "HF", "formula": "HF", "bonded_neighbours_Å": {"H1": "F2 0.92"}, "bader_charges_e": {"H1": 0.72, "F2": -0.72}}, {"state": "the surface without its Sc atom and 3 F", "formula": "Sc₂₉F₈₇", "other_starts_relaxed_by_dft_lie_higher_by_eV": [0.4, 0.5, 0.62, 0.79], "bonded_neighbours_Å": {"Sc13": "F39 1.91, F69 2.00, F68 2.00, F70 2.00, F61 2.01", "Sc25": "F100 1.99, F109 2.03, F77 2.04, F90 2.04, F99 2.08, F101 2.21", "Sc23": "F97 2.00, F108 2.01, F95 2.02, F71 2.03, F92 2.11, F96 2.16", "Sc24": "F74 1.98, F98 2.00, F94 2.00, F108 2.13, F97 2.13, F99 2.14", "Sc28": "F86 2.00, F105 2.01, F106 2.03, F89 2.04, F109 2.11, F100 2.14", "F95": "Sc23 2.02, Sc22 2.11", "F90": "Sc25 2.04, Sc29 2.09"}, "gap_eV": {"r²SCAN+rVV10": 5.6, "HSE06-D3(BJ)": 7.32}, "dipole_e_Å": 0.18, "positions_Å": "Sc13 8.92 1.25 11.89; Sc23 7.74 -3.77 15.88; Sc24 6.18 -6.68 15.83; Sc25 3.96 2.60 15.89; Sc28 1.01 4.07 15.81; F90 2.55 1.25 15.30; F95 9.05 -5.18 15.27"}, {"state": "ScF₂(Me₂amd)", "formula": "ScC₄H₉N₂F₂", "bonded_neighbours_Å": {"Sc1": "F3 1.86, F2 1.86, N8 2.13, N4 2.13, C6 2.52"}, "bader_charges_e": {"Sc1": 2.1, "F2": -0.74, "F3": -0.74, "N4": -1.34, "N8": -1.33}, "homo_lumo_gap_eV": {"r²SCAN+rVV10": 4.04, "HSE06-D3(BJ)": 4.97}, "positions_Å": "Sc1 10.37 9.88 8.49; F2 10.64 11.55 9.25; F3 11.70 9.32 7.32; N4 8.36 9.37 7.99; C5 7.23 9.58 7.12; C6 8.33 8.48 8.99; C7 7.14 7.64 9.32; N8 9.46 8.40 9.71; C9 9.56 7.49 10.82; H10 6.95 8.68 6.57; H11 6.35 9.93 7.66; H12 7.49 10.34 6.39; H13 6.82 7.83 10.34; H14 7.41 6.58 9.27; H15 6.31 7.82 8.64; H16 10.55 7.57 11.26; H17 8.83 7.70 11.61; H18 9.42 6.44 10.52"}, {"state": "ScF₃", "formula": "ScF₃", "bonded_neighbours_Å": {"Sc1": "F3 1.84, F4 1.84, F2 1.84"}, "bader_charges_e": {"Sc1": 2.16, "F4": -0.72}}, {"state": "the surface without its Sc atom and 3 F, with its other metal atoms free to change sites", "formula": "Sc₂₉F₈₇", "other_starts_relaxed_by_dft_lie_higher_by_eV": [0.77, 0.79, 0.99, 1.0, 1.0, 1.1, 1.26], "bonded_neighbours_Å": {"Sc29": "F69 1.92, F96 1.96, F97 2.02, F91 2.02, F95 2.12", "F95": "Sc22 2.11, Sc29 2.12", "F69": "Sc29 1.92, Sc13 2.10", "F97": "Sc29 2.02, Sc23 2.17", "F96": "Sc29 1.96, Sc25 2.12", "F91": "Sc29 2.02, Sc26 2.12", "Sc26": "F81 1.95, F103 2.03, F104 2.04, F98 2.08, F109 2.09, F91 2.12", "Sc21": "F63 1.96, F105 2.04, F93 2.07, F107 2.10, F108 2.10, F92 2.10"}, "gap_eV": {"r²SCAN+rVV10": 5.53, "HSE06-D3(BJ)": 7.13}, "dipole_e_Å": 1.14}]}, "notes_on_the_results": {"doubts": ["In the surface without its Sc atom and 3 F, 3 atoms that lay over 6 Å from the site have moved by over 0.9 Å, so its energy includes a wider rearrangement, and may depend on the cell.", "Against the bulk crystal the vacancy costs 1.28 eV in r²SCAN+rVV10 but 1.83 in HSE06-D3(BJ), so its form may be peculiar to the former."]}, "run_times": ["r²SCAN+rVV10 relaxation in our DFT code, with the learned potential PET-MAD choosing the steps, 19 runs (116 to 134 atoms): 44 to 300 s each on 16 vCPUs (AMD EPYC, AMD EPYC 9755, Intel Xeon).", "r²SCAN+rVV10 single point in our DFT code, with a search for lower electronic states, 19 runs (116 to 134 atoms): 87 to 451 s each on 16 vCPUs (AMD EPYC, AMD EPYC 9755, Intel Xeon).", "search for low forms with the learned potential PET-MAD and D3(BJ), 3 runs (116 to 134 atoms): 1,313 to 2,608 s each on 16 vCPUs (AMD EPYC, Intel Xeon).", "search for low forms with the learned potential PET-MAD and D3(BJ), 3 runs (116 to 120 atoms): 1,536 to 3,007 s each on 32 vCPUs (AMD EPYC).", "rev-vdW-DF2 single point in our DFT code, with a search for lower electronic states, 4 runs (116 to 134 atoms): 55 to 125 s each on 16 vCPUs (AMD EPYC, AMD EPYC 9755).", "RPBE single point in our DFT code, with a search for lower electronic states, 4 runs (116 to 134 atoms): 38 to 134 s each on 16 vCPUs (AMD EPYC, AMD EPYC 9755, Intel Xeon).", "HSE06-D3(BJ) single point in our DFT code, with a search for lower electronic states, 3 runs (116 to 120 atoms): 18 to 24 s each on one H100.", "ωB97M-V single point in our DFT code, with a search for lower electronic states (120 atoms): 54 s on one H200.", "HSE06-D3(BJ) single point in our DFT code, with a search for lower electronic states (134 atoms): 669 s on 16 vCPUs (AMD EPYC).", "a run of our DFT code that needed more memory (134 atoms): 958 s on 16 vCPUs (AMD EPYC).", "ωB97M-V single point in our DFT code, with a search for lower electronic states, 3 runs (116 to 134 atoms): 52 to 70 s each on one H100.", "search for a molecule's low forms with the learned potential OrbMol-v2, 4 runs (2 to 18 atoms): 13 to 80 s each on 8 vCPUs (AMD EPYC, Intel Xeon).", "r²SCAN+rVV10 relaxation of a molecule in our DFT code, with the learned potential OrbMol-v2 choosing the steps, 5 runs (2 to 18 atoms): 12 to 135 s each on 16 vCPUs (AMD EPYC, Intel Xeon).", "r²SCAN+rVV10 single point of a molecule in our DFT code, with a search for lower electronic states, 4 runs (2 to 16 atoms): 32 to 47 s each on 8 vCPUs (AMD EPYC).", "rev-vdW-DF2 single point of a molecule in our DFT code, with a search for lower electronic states, 3 runs (2 to 16 atoms): 18 to 47 s each on 8 vCPUs (AMD EPYC).", "RPBE single point of a molecule in our DFT code, with a search for lower electronic states, 3 runs (2 to 16 atoms): 9 to 29 s each on 8 vCPUs (AMD EPYC).", "HSE06-D3(BJ) single point of a molecule in our DFT code, with a search for lower electronic states, 2 runs (16 to 18 atoms): 27 to 44 s each on 16 vCPUs (AMD EPYC).", "ωB97M-V single point of a molecule in our DFT code, with a search for lower electronic states, 2 runs (16 to 18 atoms): 129 to 147 s each on 16 vCPUs (AMD EPYC).", "HSE06-D3(BJ) single point of a molecule in our DFT code, with a search for lower electronic states, 2 runs (2 to 4 atoms): 19 to 24 s each on 8 vCPUs (AMD EPYC).", "ωB97M-V single point of a molecule in our DFT code, with a search for lower electronic states, 2 runs (2 to 4 atoms): 60 to 66 s each on 8 vCPUs (AMD EPYC).", "r²SCAN+rVV10 single point of a molecule in our DFT code, with a search for lower electronic states (18 atoms): 139 s on 16 vCPUs (Intel Xeon).", "rev-vdW-DF2 single point of a molecule in our DFT code, with a search for lower electronic states (18 atoms): 64 s on 16 vCPUs (Intel Xeon).", "RPBE single point of a molecule in our DFT code, with a search for lower electronic states (18 atoms): 52 s on 16 vCPUs (Intel Xeon).", "r²SCAN+rVV10 single point of the bulk crystal in our DFT code, with a search for lower electronic states (4 atoms): 5 s on 16 vCPUs (AMD EPYC).", "rev-vdW-DF2 single point of the bulk crystal in our DFT code, with a search for lower electronic states (4 atoms): 4 s on 16 vCPUs (AMD EPYC).", "RPBE single point of the bulk crystal in our DFT code, with a search for lower electronic states (4 atoms): 5 s on 16 vCPUs (AMD EPYC).", "HSE06-D3(BJ) single point of the bulk crystal in our DFT code, with a search for lower electronic states (4 atoms): 13 s on one H200.", "ωB97M-V single point of the bulk crystal in our DFT code, with a search for lower electronic states (4 atoms): 16 s on one H200."]}